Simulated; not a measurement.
{"formula": "Cs2AgAuCl6", "space_group": "I4/mmm", "property": "dielectric response", "method": {"name": "r²SCAN perturbation theory for the field, and r²SCAN+rVV10 finite displacements for the vibrations, at 0 K", "program": "dft", "known_error": "In our tests against measurements, in r²SCAN, electronic permittivities over 5, in transition metals' compounds, were typically 16% too high (12 crystals), and static ones under 20 in those compounds were 13% off (10, mostly measured at room temperature)."}, "notes": ["In our tests on crystals that have gaps under 1.5 eV and no Pb or Bi, the electronic permittivity was up to 40% off.", "The indices and the reflectance, at normal incidence, hold well below the gap and above the vibrations, and the polarisability is by Clausius and Mossotti's relation. A single permittivity is a mean over directions, and the single index and the reflectance follow from the mean electronic permittivity. The principal indices are listed lowest first, and the birefringence is their spread.", "Tensors have x along a and y in the plane of a and b, and a Born tensor is that of the atom at its site's listed position, with a row for each direction of the field. An element's sites are numbered in the structure's order.", "The listed frequencies are harmonic, at Γ and transverse, with each degenerate set given once. Stability away from Γ wasn't calculated.", "The values leave out spin–orbit coupling.", "The remaining notes are on the crystal's structure and ground state.", "r²SCAN+rVV10 puts Cu's and Ag's filled d levels too high, so such a compound's gap is typically 1 to 2 eV too narrow, and can close."], "caution": "Some of these results are doubtful; see the notes after them.", "structure": {"cell": {"a": 7.199, "c": 10.977}, "sites": [["Cs", "4d", 0, 0.5, 0.25], ["Ag", "2a", 0, 0, 0], ["Au", "2b", 0, 0, 0.5], ["Cl", "4e", 0, 0, 0.2188], ["Cl", "8h", 0.2698, 0.2698, 0]], "relaxed_in": "r²SCAN+rVV10", "starting_structure": "a measured one from the Crystallography Open Database"}, "values": {"static_permittivity": 11.7, "electronic_permittivity": 8.82, "ionic_permittivity": 2.9, "refractive_index": 2.97, "principal_refractive_indices": [1.957, 3.363, 3.363], "birefringence": 1.406, "reflectance_below_the_gap": 0.246, "electronic_polarisability_Å3_per_formula_unit": 49.1, "static_permittivity_tensor": [[14.3, 0, 0], [0, 14.3, 0], [0, 0, 6.5]], "electronic_permittivity_tensor": [[11.3, 0, 0], [0, 11.3, 0], [0, 0, 3.83]], "born_charges_e": [{"site": "Cs", "mean": 1.36, "tensor": [[1.38, 0, 0], [0, 1.38, 0], [0, 0, 1.32]]}, {"site": "Ag", "mean": 0.24, "tensor": [[-0.45, 0, 0], [0, -0.45, 0], [0, 0, 1.62]]}, {"site": "Au", "mean": 2.25, "tensor": [[2.89, 0, 0], [0, 2.89, 0], [0, 0, 0.98]]}, {"site": "Cl1", "mean": -1.43, "tensor": [[-1.35, 0, 0], [0, -1.35, 0], [0, 0, -1.59]]}, {"site": "Cl2", "mean": -0.59, "tensor": [[-0.63, -0.53, 0], [-0.53, -0.63, 0], [0, 0, -0.51]]}], "infrared_active_frequencies_cm-1": [52, 52, 86, 87, 110, 127, 155, 294, 325], "permittivity_that_each_adds": [0.5, 0.6, 0.03, 0.3, 1.06, 0.15, 0.05, 0.1, 0.11], "other_optical_frequencies_cm-1": [46, 47, 50, 61, 103, 111, 154, 226, 247, 292], "highest_polar_longitudinal_frequency_cm-1": 328}, "ground_state": {"method": "r²SCAN+rVV10", "program": "dft", "energy_above_hull_meV_per_atom": 0, "magnetic_order": "none"}, "notes_on_the_results": {"notes": ["The least direct gap is only 0.58 eV in r²SCAN+rVV10, whose gaps are usually too narrow, so the electronic permittivity and the figures that grow with it may be too large. In our tests r²SCAN's ε∞ was 7% above measurement in GaAs, but 29% in Cu₂O, whose band edge has d states.", "Of the 2.90 that the ions add to the mean permittivity, 1.06 comes from the vibration at 110 cm⁻¹ (kinetic energy 85% Cl), 0.60 from that at 52 cm⁻¹ (64% Cs and 18% Au) and 0.50 from that at 52 cm⁻¹ (60% Cs, 18% Au and 12% Ag). The polar vibrations' mean frequency, weighted by what each adds and taken over inverse squares, is 73 cm⁻¹.", "The lowest optical vibration's kinetic energy is 99% Cs, and the highest one's 79% Cl and 21% Au.", "The structure's symmetry forbids piezoelectricity.", "The remaining notes are on the crystal's structure and ground state.", "Its volume ends 5% smaller than in the measured structure from which it began, which is beyond the usual error.", "Learned potentials relaxed some other structures of this formula and put them higher, and DFT didn't calculate them, so one may still be lower."]}, "run_times": {"this_property": ["r²SCAN+rVV10 finite-difference Γ-point phonons with their ground state (10 atoms, 128 k-points): 56 s on 16 vCPUs (AMD EPYC).", "r²SCAN DFPT permittivity and Born charges with their ground state (10 atoms, 128 k-points, 432-point k-mesh for the density and further k-points of its own for the field's response): 51 s on 16 vCPUs (AMD EPYC).", "Together these used 29 vCPU-minutes."]}}